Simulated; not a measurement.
{"formula": "Ba2CoSi2O7", "space_group": "P-42_1m", "property": "band gap", "method": {"name": "HSE06, without phonons or spin–orbit coupling", "program": "dft", "known_error": "In our tests on 44 magnetic insulators of 3d metals, HSE06 missed the measured gap, mostly an edge of absorption, by 0.7 eV on average, and was usually too wide."}, "notes": ["Excitations within a partly filled d shell can absorb light far below this gap.", "The remaining notes are on the crystal's structure and ground state.", "r²SCAN+U can choose the wrong magnetic order, or give one to a crystal that really has none."], "structure": {"cell": {"a": 8.239, "c": 5.415}, "sites": [["Ba", "4e", 0.1653, 0.6653, 0.4906], ["Co", "2a", 0, 0, 0], ["Si", "4e", 0.3637, 0.8637, 0.042], ["O", "2c", 0, 0.5, 0.8629], ["O", "4e", 0.3602, 0.8602, 0.746], ["O", "8f", 0.0779, 0.1962, 0.8222]], "relaxed_in": "r²SCAN+U (U = 2.3 eV on Co)", "starting_structure": "a measured one from the Crystallography Open Database"}, "values": {"band_gap_eV": 4.71, "gap_type": "indirect", "valence_top_at": "M", "conduction_bottom_at": "Γ", "least_direct_gap_eV": 4.8, "least_direct_gap_at": "Γ", "sizes_of_the_largest_moments_within_atomic_spheres_μB": {"Co": 2.55}}, "ground_state": {"method": "r²SCAN+U", "program": "dft", "energy_above_hull_meV_per_atom": 0, "band_gap_eV": 3.85, "magnetic_order": "antiferromagnetic"}, "run_times": {"this_property": ["HSE06 single point with band energies (24 atoms, 16 k-points, bands at 1 k-point, spin-polarised): 3.5 min on 16 vCPUs (Intel Xeon)."]}}